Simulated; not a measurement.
{"formula": "HfZn2", "space_group": "Fd-3m", "property": "relaxed structure and ground state", "method": {"name": "optB88-vdW", "program": "VASP 6.6.1", "in_general": "The crystal is relaxed with density functional theory in VASP, a plane-wave PAW code, using optB88-vdW, a nonlocal van der Waals functional, with spin. DFT starts from a learned potential's guess (PET-MAD or PET-OMat) where that lies near the starting structure, and from the starting structure too where the guess goes far. A few collinear magnetic orders are tried wherever a moment survives, and the relaxation keeps the starting symmetry unless such an order lowers it. All this is at 0 K, for perfectly ordered crystals, without zero-point energy, spin–orbit coupling or a Hubbard U. VASP gives the energies, forces and stresses, and our own optimiser moves the atoms and the cell, with the stress corrected for the finite cutoff."}, "caution": "Some of these results are doubtful; see the notes after them.", "structure": {"origin_choice": 2, "cell": {"a": 7.318}, "sites": [["Hf", "8a", 0.125, 0.125, 0.125], ["Zn", "16d", 0.5, 0.5, 0.5]], "relaxed_in": "optB88-vdW", "starting_structure": "a measured one from the Crystallography Open Database", "before_relaxation": {"space_group": "Fd-3m", "origin_choice": 2, "cell": {"a": 7.32}, "sites": [["Hf", "8a", 0.125, 0.125, 0.125], ["Zn", "16d", 0.5, 0.5, 0.5]]}}, "values": {"volume_Å3_per_atom": 16.33, "density_g_per_cm3": 10.48, "formation_energy_eV_per_atom": -0.2, "band_gap_eV": 0.0, "magnetic_order": "ferromagnetic", "net_spin_moment_μB_per_formula_unit": 0.7, "largest_atomic_spin_moment_μB": 0.4}, "measured": ["Measured at an unlisted temperature: a = 7.320 Å (Zeitschrift für Naturforschung B 36, 1547, 1981; COD 7221109). The relaxed volume is 0.1% smaller."], "notes_on_the_results": {"notes": ["Relaxed HfZn₂: space group Fd-3m, 6 atoms in the primitive cell, 16.33 Å³ per atom, 10.48 g/cm³", "Neighbours: Hf has 12 Zn at 3.03 Å and 4 Hf at 3.17 Å. Zn has 6 Zn at 2.59 Å and 6 Hf at 3.03 Å [icosahedron].", "Formation energy: −0.200 eV per atom, from hcp Hf (space group P6_3/mmc) and hcp Zn (space group P6_3/mmc).", "Magnetism: ferromagnetic, with a net moment of 0.70 μB per formula unit (μ₀M = 0.167 T). The moments within atomic spheres, whose radii are about 0.4 of each atom's shortest bond and so grow with it, are Hf 0.40 μB. DFT often gives a metal weak moments that the real one lacks, so these may not be real.", "This is the lowest state found from seven collinear starts. On the structure relaxed from parallel spins, rougher runs with fewer k-points give the states these energies in meV per Hf, by the share of Hf–Hf pairs that are opposed: parallel, 0; 1/4 at 3.17 Å and 3/4 at 6.07 Å (0.2 μB on Hf), +12.8; 1/4 at 3.17 Å and 7/12 at 6.07 Å (0.3 μB on Hf), +14.2; no moments, +19.3. With each relaxed and with the full k-points, the best other state lies 12.5 meV per Hf higher.", "Band gap (optB88-vdW): none, so it is a metal. The density of states at the Fermi level, averaged over about 0.1 eV, is 0.80 per eV per atom. Its spin polarisation is 38%, in favour of the minority spin."]}, "run_times": {"this_calculation": ["VASP, optB88-vdW single point, 10 runs: from 18 s (6 atoms, 4×4×4 k-mesh, spin-polarised, light settings) to 6.5 min (12 atoms, 256 k-points, spin-polarised) on 16 vCPUs, summing to 17 min.", "VASP, optB88-vdW single point (24 atoms, 108 k-points, spin-polarised, light settings): 5.3 min on 32 vCPUs (Intel Xeon).", "The learned potential PET-OMat, finite-difference Hessian to precondition DFT's relaxation, 2 runs: 10 s (6 atoms) and 10 s (12 atoms) on 4 vCPUs (AMD EPYC).", "VASP, optB88-vdW relaxation, 2 runs (spin-polarised, 3 steps): 96 s (6 atoms, 6×6×6 k-mesh) and 12 min (12 atoms, 256 k-points) on 16 vCPUs.", "VASP, optB88-vdW single point with band energies (6 atoms, 8×8×8 k-mesh, bands at 51 k-points, spin-polarised): 1.9 min on 16 vCPUs (Intel Xeon).", "Together these used 11 vCPU-hours."]}}